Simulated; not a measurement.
{"material": "amorphous SiO₂/largely crystalline HfO₂ with an oxide layer of 50% Hg and 50% Sn", "family": "dipole layers between amorphous silica and largely crystalline hafnia", "design": {"dopant": "Hg", "codopant": "Sn", "share": 50}, "added_cations_1e14_per_cm2": {"Hg": 3.63, "Sn": 3.63}, "method": "Learned potentials made this structure. NEP89 quenched the two films, and PET-MAD relaxed them, and then, with every mass set to 25 u, melted the middle of the stack at 5000 K, held it at 3200 K for 4.5 ps, cooled it to 1400 K in 9 ps and then to 100 K, and relaxed it. r²SCAN at 500 eV (PAW, Γ point, dipole correction) then relaxed it for up to 12 steps, towards 0.12 eV/Å. Atoms tagged 0 stayed where the potentials put them, and those tagged 2 moved as one body. The undoped stacks' and crystalline oxides' values were calculated beforehand in the DFT code, with the same PAW files. A threshold shift is the vacuum step of a blank, which is the same stack with a layer of HfO₂, less this stack's.", "check_against_measurements": "This method missed its check: for six elements, differences between mean shifts were 0.32 V off, where 0.25 was allowed and predicting no change gives 0.44. That supports a large change's direction, and not its size. The other quantities are unchecked. No measured shift was compared for Hg. No measured shift was compared for Sn.", "limits": "There is no silicon channel, gate metal or fixed charge, and the layer was put at the interface by hand. The potentials have no explicit long-range electrostatics. PET-MAD's energies favour large dipoles more than r²SCAN's do, so it probably exaggerates differences between layers. The slab's free faces can set its gap. The melt's height is fixed by an assumed volume for each oxide, which the added thickness mostly repeats.", "note": "This is one small glass. Its step scatters from glass to glass by 0.6 to 1.2 V, depending on the layer, so only the mean of many is a prediction. A state's shares are as the DFT code divides it among the atoms, and another division would give other shares.", "zero_of_the_shifts": "The blank only adds HfO₂ to HfO₂, which should shift nothing, yet its vacuum step lies 0.26 ± 0.05 V from that of the stack with no layer, for an unknown cause. So the zero of these shifts is unsure by about that much, and those from the blank were mostly more negative than the measured ones.", "threshold_shift_of_all_cells_V": {"mean": -0.387, "standard_error": 0.074, "cells": 104, "mean_from_the_stack_with_no_layer": -0.126}, "r2SCAN": {"vacuum_step_hafnia_less_silica_eV": -1.236, "slab_gap_eV": 2.705, "highest_filled_state_shares": {"Si": 0.0, "O": 0.95, "Hf": 0.05, "Hg": 0.0, "Sn": 0.0}, "lowest_empty_state_shares": {"Si": 0.03, "O": 0.49, "Hf": 0.03, "Hg": 0.35, "Sn": 0.08}, "threshold_shift_V": -0.183, "largest_force_left_eV_per_angstrom": 0.103, "dopants": {"Hg": {"effective_coordination_number": 2.38, "oxygen_bond_angstrom": 2.072, "share_of_its_oxygens_on_Si": 0.62, "share_of_its_oxygens_on_Hf": 0.25}, "Sn": {"effective_coordination_number": 5.22, "oxygen_bond_angstrom": 2.054, "share_of_its_oxygens_on_Si": 0.32, "share_of_its_oxygens_on_Hf": 0.68}}, "Si_O_Si_bridges": 40, "oxygens_on_one_Si": 16, "O_O_bonds": 0}, "structure_from_the_learned_potentials": {"cell_angstrom": [10.5, 10.5, 29.0], "elements": "Si O O Si Si Si Si O O Si Si O Si O O O O O O Si O O Si O O O O Si O Si O Si O O O O O O Si O O O Si O Si O Si Si O Si O Si Si O O Si O O O O O O O Si O Si O O O O O O O O O Hf Hf Hf O O O Hf O Hf O Hf O Hf Hf Hf O O O Hf O O Hf Hf O O Hf Hf O O O Hf O O Hf O O Hf O O O O O Hf Hf O O Hf O O Hf O O Hf Hf O O O O O O O O O O O Hf O O O Hg Sn Hg O O O O O Sn O O O Hg Sn O O O O Hg Sn", "tags": "00011000001101010111011001100101111101110100111110001101111001001010101012121222221222212211211211212121112211121121212211221222211121121121112211111111111111111111", "positions_angstrom": [[0.76, 0.581, 5.818], [4.452, 4.374, 7.983], [8.65, 3.185, 6.706], [0.123, 1.073, 15.229], [9.573, 3.466, 10.251], [4.683, 7.5, 6.517], [5.706, 1.906, 5.91], [0.191, 9.733, 6.524], [2.17, 0.05, 5.165], [8.631, 1.666, 6.117], [6.408, 6.768, 10.439], [2.735, 8.097, 10.468], [9.533, 9.768, 7.667], [9.605, 2.286, 14.883], [4.379, 6.017, 5.904], [0.132, 3.915, 11.402], [1.183, 1.844, 6.743], [1.673, 6.406, 12.28], [7.364, 3.885, 13.463], [9.406, 0.436, 10.314], [5.341, 3.475, 5.645], [3.874, 10.37, 14.154], [6.961, 4.048, 11.901], [3.704, 10.429, 7.42], [3.813, 7.754, 7.873], [5.592, 10.16, 12.016], [8.143, 3.606, 10.93], [9.352, 4.511, 7.31], [2.787, 3.875, 6.007], [4.379, 2.556, 10.982], [4.206, 8.718, 5.526], [8.159, 9.795, 15.588], [10.044, 9.929, 9.191], [8.034, 8.242, 16.122], [7.8, 0.157, 10.47], [5.584, 10.011, 9.268], [7.197, 1.58, 5.367], [6.826, 8.245, 10.944], [3.197, 4.394, 9.034], [6.698, 5.612, 11.511], [8.646, 0.603, 7.36], [3.694, 3.946, 10.487], [1.56, 3.396, 6.954], [2.054, 3.38, 8.499], [3.486, 7.18, 9.353], [1.566, 6.733, 17.209], [4.606, 6.256, 13.713], [2.317, 9.888, 14.186], [2.561, 5.87, 9.118], [7.62, 7.162, 7.666], [9.89, 1.242, 5.124], [4.726, 0.668, 8.45], [6.426, 9.812, 10.676], [3.696, 6.276, 15.019], [8.622, 8.436, 7.662], [2.524, 7.745, 12.06], [7.263, 6.574, 9.105], [4.173, 1.554, 9.712], [3.539, 2.079, 12.322], [9.582, 4.357, 8.906], [0.354, 4.46, 6.675], [4.038, 7.512, 12.733], [4.675, 0.869, 5.19], [4.265, 4.461, 6.359], [10.116, 0.228, 11.745], [3.661, 10.243, 5.795], [4.855, 6.701, 10.046], [8.454, 5.859, 7.081], [5.864, 2.891, 11.484], [5.608, 1.663, 7.527], [7.257, 9.945, 14.258], [6.298, 7.531, 6.778], [7.668, 1.608, 19.337], [6.465, 1.628, 23.874], [6.892, 5.296, 16.02], [5.027, 1.627, 22.348], [0.91, 1.488, 18.506], [10.282, 5.122, 22.344], [6.139, 10.376, 22.061], [8.91, 5.121, 23.812], [3.613, 6.882, 21.868], [10.277, 1.626, 22.345], [7.617, 5.043, 19.432], [5.024, 8.628, 22.353], [3.611, 10.38, 21.865], [7.612, 10.375, 23.446], [8.871, 3.366, 21.86], [3.643, 6.847, 19.666], [7.615, 6.874, 23.446], [7.615, 3.371, 23.444], [1.302, 0.682, 14.154], [7.947, 3.271, 17.451], [3.653, 8.632, 23.826], [8.104, 3.514, 15.326], [9.677, 10.222, 15.298], [8.865, 6.876, 21.861], [3.766, 10.374, 19.639], [6.454, 1.772, 17.668], [1.213, 8.627, 23.873], [10.005, 5.159, 20.233], [2.362, 6.876, 23.45], [8.872, 3.416, 19.499], [6.148, 3.375, 22.052], [10.112, 1.687, 20.174], [9.836, 6.958, 18.301], [3.899, 3.371, 19.731], [0.898, 3.374, 22.053], [6.47, 5.122, 23.873], [8.856, 10.433, 19.756], [1.754, 10.275, 19.457], [7.476, 0.035, 16.877], [2.364, 3.374, 23.447], [0.066, 3.52, 18.332], [9.309, 5.232, 15.014], [0.891, 6.876, 22.06], [1.665, 7.135, 19.776], [0.889, 10.377, 22.059], [8.468, 7.013, 19.696], [2.36, 10.378, 23.45], [8.905, 8.626, 23.816], [4.679, 8.593, 20.23], [3.266, 7.559, 16.466], [3.655, 1.627, 23.822], [3.62, 3.373, 21.864], [6.177, 5.214, 17.938], [6.14, 6.877, 22.062], [1.218, 5.124, 23.873], [10.276, 8.627, 22.346], [5.031, 5.124, 22.349], [4.916, 5.204, 20.196], [3.107, 8.623, 18.264], [9.976, 8.63, 20.241], [8.861, 10.377, 21.859], [2.548, 4.795, 19.304], [5.252, 3.346, 18.167], [6.465, 8.626, 23.876], [10.106, 10.254, 18.219], [4.794, 1.577, 20.308], [1.212, 1.63, 23.874], [4.448, 6.317, 17.814], [0.924, 8.556, 18.588], [0.931, 1.392, 16.564], [3.659, 5.125, 23.818], [8.905, 1.621, 23.818], [9.496, 9.05, 12.608], [6.317, 8.904, 17.688], [0.282, 5.767, 13.607], [6.351, 2.317, 15.642], [6.866, 7.068, 18.296], [1.943, 9.055, 12.816], [8.93, 7.296, 13.35], [2.787, 1.965, 18.82], [0.802, 5.469, 18.659], [4.728, 4.788, 13.137], [7.521, 9.026, 19.395], [9.77, 1.923, 9.804], [4.924, 2.826, 14.142], [5.452, 9.232, 13.819], [5.136, 8.603, 16.058], [5.252, 0.094, 18.177], [6.049, 7.161, 13.943], [2.127, 8.923, 15.466], [1.66, 2.807, 11.989], [7.839, 6.677, 14.876]]}, "structure_after_r2SCAN": {"cell_angstrom": [10.5, 10.5, 29.0], "elements": "Si O O Si Si Si Si O O Si Si O Si O O O O O O Si O O Si O O O O Si O Si O Si O O O O O O Si O O O Si O Si O Si Si O Si O Si Si O O Si O O O O O O O Si O Si O O O O O O O O O Hf Hf Hf O O O Hf O Hf O Hf O Hf Hf Hf O O O Hf O O Hf Hf O O Hf Hf O O O Hf O O Hf O O Hf O O O O O Hf Hf O O Hf O O Hf O O Hf Hf O O O O O O O O O O O Hf O O O Hg Sn Hg O O O O O Sn O O O Hg Sn O O O O Hg Sn", "tags": "00011000001101010111011001100101111101110100111110001101111001001010101012121222221222212211211211212121112211121121212211221222211121121121112211111111111111111111", "positions_angstrom": [[0.76, 0.581, 5.818], [4.452, 4.374, 7.983], [8.65, 3.185, 6.706], [-0.022, 1.271, 15.061], [9.504, 3.49, 10.254], [4.683, 7.5, 6.517], [5.706, 1.906, 5.91], [0.191, 9.733, 6.524], [2.17, 0.05, 5.165], [8.631, 1.666, 6.117], [6.357, 6.825, 10.425], [2.616, 8.147, 10.373], [9.533, 9.768, 7.667], [9.472, 2.492, 14.739], [4.379, 6.017, 5.904], [0.006, 3.984, 11.434], [1.183, 1.844, 6.743], [1.472, 6.61, 12.259], [7.267, 4.019, 13.41], [9.359, 0.47, 10.288], [5.341, 3.475, 5.645], [3.725, 10.565, 14.033], [6.892, 4.095, 11.849], [3.704, 10.429, 7.42], [3.813, 7.754, 7.873], [5.494, 10.228, 11.922], [8.04, 3.609, 10.858], [9.352, 4.511, 7.31], [2.787, 3.875, 6.007], [4.315, 2.575, 10.964], [4.206, 8.718, 5.526], [7.985, 10.04, 15.479], [10.032, 9.952, 9.194], [7.851, 8.48, 15.982], [7.75, 0.202, 10.413], [5.572, 9.996, 9.221], [7.197, 1.58, 5.367], [6.802, 8.292, 10.934], [3.185, 4.413, 9.014], [6.646, 5.655, 11.472], [8.646, 0.603, 7.36], [3.668, 3.977, 10.465], [1.56, 3.396, 6.954], [2.054, 3.38, 8.499], [3.434, 7.206, 9.339], [1.348, 6.947, 16.981], [4.456, 6.422, 13.637], [2.167, 10.106, 13.994], [2.536, 5.881, 9.086], [7.62, 7.162, 7.666], [9.89, 1.242, 5.124], [4.726, 0.668, 8.45], [6.389, 9.846, 10.639], [3.534, 6.44, 14.936], [8.622, 8.436, 7.662], [2.376, 7.901, 11.976], [7.213, 6.6, 9.096], [4.161, 1.554, 9.706], [3.424, 2.152, 12.281], [9.582, 4.357, 8.906], [0.354, 4.46, 6.675], [3.873, 7.68, 12.676], [4.675, 0.869, 5.19], [4.265, 4.461, 6.359], [10.015, 0.281, 11.743], [3.661, 10.243, 5.795], [4.793, 6.773, 10.079], [8.454, 5.859, 7.081], [5.779, 2.932, 11.512], [5.608, 1.663, 7.527], [7.067, 10.203, 14.166], [6.298, 7.531, 6.778], [7.409, 1.873, 19.245], [6.223, 1.927, 23.664], [6.706, 5.474, 15.944], [4.785, 1.926, 22.138], [0.689, 1.76, 18.31], [10.04, 5.421, 22.134], [5.897, 10.675, 21.851], [8.668, 5.42, 23.602], [3.371, 7.181, 21.658], [10.035, 1.925, 22.135], [7.394, 5.313, 19.254], [4.782, 8.927, 22.143], [3.369, 10.679, 21.655], [7.37, 10.674, 23.236], [8.629, 3.666, 21.65], [3.381, 7.155, 19.489], [7.373, 7.174, 23.236], [7.374, 3.671, 23.234], [1.146, 0.894, 13.972], [7.81, 3.426, 17.347], [3.412, 8.931, 23.616], [7.978, 3.692, 15.269], [9.513, 10.437, 15.171], [8.623, 7.176, 21.651], [3.511, 10.677, 19.442], [6.213, 2.02, 17.573], [0.971, 8.926, 23.663], [9.776, 5.462, 20.011], [2.12, 7.176, 23.24], [8.653, 3.682, 19.315], [5.906, 3.674, 21.842], [9.884, 1.965, 19.968], [9.606, 7.254, 18.08], [3.656, 3.656, 19.53], [0.656, 3.673, 21.843], [6.229, 5.422, 23.663], [8.614, 10.717, 19.559], [1.509, 10.552, 19.27], [7.3, 0.268, 16.786], [2.122, 3.674, 23.237], [-0.128, 3.791, 18.144], [9.173, 5.422, 15.036], [0.649, 7.176, 21.85], [1.408, 7.416, 19.554], [0.647, 10.677, 21.849], [8.258, 7.291, 19.498], [2.118, 10.677, 23.24], [8.664, 8.926, 23.606], [4.44, 8.894, 20.017], [3.042, 7.805, 16.286], [3.413, 1.926, 23.612], [3.378, 3.672, 21.654], [5.898, 5.504, 17.845], [5.898, 7.177, 21.852], [0.976, 5.423, 23.663], [10.034, 8.926, 22.136], [4.789, 5.423, 22.139], [4.695, 5.493, 19.966], [2.839, 8.901, 18.059], [9.746, 8.924, 20.033], [8.62, 10.676, 21.649], [2.309, 5.088, 19.124], [5.018, 3.622, 17.975], [6.224, 8.925, 23.666], [9.87, 10.55, 18.015], [4.581, 1.868, 20.087], [0.971, 1.929, 23.664], [4.221, 6.646, 17.665], [0.674, 8.848, 18.377], [0.818, 1.605, 16.376], [3.417, 5.425, 23.608], [8.663, 1.92, 23.608], [9.364, 9.106, 12.563], [6.088, 9.169, 17.539], [0.132, 5.958, 13.625], [6.204, 2.53, 15.561], [6.669, 7.341, 18.103], [1.834, 9.284, 12.614], [8.734, 7.38, 13.275], [2.562, 2.228, 18.646], [0.57, 5.743, 18.433], [4.57, 4.959, 13.051], [7.289, 9.282, 19.244], [9.749, 1.956, 9.807], [4.763, 3.043, 14.093], [5.292, 9.397, 13.754], [4.938, 8.847, 15.892], [5.007, 0.341, 17.976], [5.898, 7.318, 13.866], [1.905, 9.124, 15.247], [1.573, 2.903, 11.94], [7.671, 6.85, 14.836]]}, "run_times": ["melt and quench of 2 cells with the learned potential PET-MAD, 64 runs (164 atoms): 2,399 to 5,592 s each on 4 vCPUs (AMD EPYC, Intel Xeon).", "r²SCAN relaxation, 123 runs (164 atoms): 128 to 1,615 s each on 16 vCPUs (AMD EPYC, Intel Xeon).", "HSE06 single point, 4 runs (164 atoms): 412 to 1,012 s each on 16 vCPUs (AMD EPYC, Intel Xeon)."]}